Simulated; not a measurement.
{"formula": "BaTiSi3O9", "space_group": "P-6c2", "property": "relaxed structure and ground state", "method": {"name": "PBE0", "program": "dft", "in_general": "The crystal is relaxed with density functional theory in a plane-wave PAW code, using PBE0, a hybrid functional with a quarter of exact exchange, with spin. DFT starts from a learned potential's guess (PET-MAD or PET-OMat) where that lies near the starting structure, and from the starting structure too where the guess goes far. A few collinear magnetic orders are tried wherever a moment survives, and the relaxation keeps the starting symmetry unless such an order lowers it. All this is at 0 K, for perfectly ordered crystals, without zero-point energy, spin–orbit coupling, a Hubbard U or long-range dispersion forces. Here r²SCAN relaxes each crystal first and searches its magnetic orders. PBE0 then relaxes it again on a coarser k-mesh, and its energy is corrected to the usual mesh by the change that r²SCAN shows between the two. In HSE06, where we tested it, that leaves an error of about 2 meV per atom in an insulator, and up to 20 in a metal. Where both functionals give a crystal no moments and a gap of over 0.15 eV, and r²SCAN shows that the coarser mesh displaces its structure, that is corrected in the same way."}, "values": {"volume_Å3_per_atom": 13.38, "density_g_per_cm3": 3.67, "band_gap_eV": 5.86, "least_direct_gap_eV": 5.88, "magnetic_order": "none"}, "structure": {"cell": {"a": 6.649, "c": 9.784}, "sites": [["Ba", "2a", 0, 0, 0], ["Ti", "2c", "1/3", "2/3", 0], ["Si", "6k", 0.4486, 0.0442, 0.25], ["O", "6k", 0.4126, 0.2716, 0.25], ["O", "12l", 0.0971, 0.4221, 0.113]], "relaxed_in": "PBE0", "starting_structure": "a measured one from the Crystallography Open Database", "before_relaxation": {"space_group": "P-6c2", "cell": {"a": 6.641, "c": 9.759}, "sites": [["Ba", "2a", 0, 0, 0], ["Ti", "2c", "1/3", "2/3", 0], ["Si", "6k", 0.4484, 0.0439, 0.25], ["O", "6k", 0.4132, 0.2726, 0.25], ["O", "12l", 0.0969, 0.4213, 0.1128]]}}, "measured": ["Measured at an unlisted temperature: a = 6.641 Å and c = 9.759 Å (Fischer, Zeitschrift für Kristallographie 129, 222, 1969; COD 9008168). The relaxed volume is 0.5% larger. In the measured cell, the relaxed fractional coordinates put every atom within 0.01 Å of its measured place."], "notes_on_the_results": {"notes": ["Relaxed BaTiSi₃O₉: space group P-6c2, 28 atoms in the primitive cell, 13.38 Å³ per atom, 3.67 g/cm³", "Neighbours: Ba has 12 O (6 at 2.78 and 6 at 3.44 Å). Ti has 6 O at 1.94 Å [TiO₆ octahedron]. Si has 4 O (2 at 1.61, 1 at 1.64 and 1 at 1.65 Å) [SiO₄ tetrahedron, angles 106 to 113°]. O1 has 2 Si at 1.64 and 1.65 Å (133° apart) and 2 Ba at 3.44 Å. O2 has 1 Si at 1.61 Å, 1 Ti at 1.94 Å (Si–O–Ti 137°) and 1 Ba at 2.78 Å. The shortest Si–Si distance is 3.01 Å, Ti–Si 3.31 Å, Ba–Si 3.75 Å and Ba–Ti 3.84 Å.", "Formation energy: −3.096 eV per atom, from bcc Ba (space group Im-3m), ω-Ti (space group P6/mmm; PBE0 puts this form 12 meV per atom lower than hcp Ti), Si (space group Fd-3m) and O₂ molecules.", "Magnetism: no moments.", "r²SCAN had relaxed the crystal to 13.41 Å³ per atom.", "Band gap (PBE0): 5.86 eV, indirect, from M to Γ. The least direct gap is 5.88 eV, at M. On this structure r²SCAN's gap is 3.74 eV, and its least direct gap is 3.76 eV."]}, "run_times": {"this_calculation": ["r²SCAN single point, 4 runs (28 atoms): from 9 s (18 k-points) to 35 s (144 k-points) on 4 vCPUs (AMD EPYC), summing to 97 s.", "r²SCAN relaxation (28 atoms, 48 k-points, 6 steps): 13 s on 16 vCPUs (AMD EPYC).", "PBE0 relaxation (28 atoms, 18 k-points, 5 steps): 49 s on 16 vCPUs (AMD EPYC).", "r²SCAN single point with band energies, 2 runs (28 atoms, 48 k-points): 13 s (bands at 48 k-points) and 14 s (bands at 20 k-points) on 16 vCPUs (AMD EPYC).", "PBE0 single point with band energies (28 atoms, 18 k-points, bands at 1 k-point): 30 s on 16 vCPUs (AMD EPYC).", "Together these used 38 vCPU-minutes."]}}